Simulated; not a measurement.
{"film": "amorphous In–Ga–Zn oxide (In:Ga:Zn = 1:4:1)", "defect": "one added Cl", "series": "Added Cl atoms in amorphous In–Ga–Zn oxide (In:Ga:Zn = 1:4:1), from site to site", "method": "Plane-wave PAW DFT in our DFT code, at the one k-point (¼, ¼, ¼) and at the film's own fixed lattice. r²SCAN found the structures, with the middle of a smooth cutoff at 330 eV in the searches and then at 540 eV. HSE06, DD-PBE0 and HISS are single points at those structures, at 510 eV. DD-PBE0 has 1/ε∞ = 0.294 of exact exchange, by the film's calculated ε∞, and HISS is a double range-separated hybrid. An even number of electrons was relaxed without spin, and then tested for a lower magnetic state in r²SCAN, but not in the hybrids. \"HSE06, relaxed\" is no single point, but has each structure converged again in HSE06. At each charge DFT relaxed starting structures about the site. Where a first round of those gave a form of the wanted sort, with an even number of electrons, a learned potential proposed more. The lowest form of that sort was taken, which needn't be the lowest in the cell. Where hops were searched, it then settled, step by step, into any lower minimum that it reaches with its charge kept, either over less than 0.2 eV or, if that minimum is no hop away, by a way no higher than its lowest hop. The film wasn't annealed about it. Only the ion Cl⁻ was searched, between the film's atoms or in the place of an O that it pushes out. The first starts lay within about 3.5 Å of the chosen O, and were followed wherever they relaxed to. A formation energy has the Fermi level at the same method's conduction edge, counts Cl from ½Cl₂ at rest, and has Kumagai and Oba's correction for a charge's images. The edges are from a 2×2×2 mesh through Γ. Electrons that spread over more than a quarter of the atoms are the band's, and give no value. Atoms' charges and spins, lengths and harmonic wavenumbers are r²SCAN's, the last with all but the defect's own atoms held. A free energy adds the ideal gases, those atoms' modes and an O₂'s spin states, less the chosen O's three modes for each O of the film that those atoms include or replace, and no other change in the film's vibrations or edges. To see whether the glass itself had relaxed, each of r²SCAN's forms was undone and relaxed, which can miss a gain. A form one hop away wasn't, and may include one. It's the end of a hop that was recorded, and others may end lower. In, Ga and Zn count as bonded to O, F or N within 2.65, 2.35 and 2.5 Å, and to Cl within 0.35 more. Two anions are bonded within 2.1 Å, or 2.3 with Cl. A metal's count of O leaves out an added O₂. Its bond to O is broken or made if it passes that length by 0.15 Å on both sides. Coordinates are in Å from the middle of the defect's anions, or from the O that has most of a lone hole, as are a form's distances to the chosen site and to other forms. The film's change leaves out any atom that is added or taken out, with its bonds.", "film's_making": "The film is modelled by 8 cubic, periodic and stoichiometric cells of 174 atoms, with no surface and no hydrogen of their own. A learned potential cooled each from a melt, at 10 K/ps from 1,900 to 700 K, at no pressure. r²SCAN relaxed the cells to zero pressure, though a cube keeps a shear stress of about 1 GPa, and aged them: it put a vacancy (neutral, and +2) or a proton at each O, or a hydride beside each metal atom, relaxed, undid that and relaxed again, and kept any form that was over 0.04 eV lower with no O–O or metal–metal bond. A wider search can still find lower ones. A sputtered or ALD film isn't made so, and its structure may differ.", "known_errors": "At 30 sites of ten such defects in three compositions, r²SCAN's search was repeated with up to twice the starts and other random shakes. Of their 55 forms, 51 kept their energy within 0.05 eV. The other four differed by 0.3 to 0.5 eV (20 to 35% of r²SCAN's mean gap), two each way, so a search can miss a lower form. In cells four times as large, relaxed again in r²SCAN at the lower cutoff and with no new search, 55 formation energies moved by 0.13 eV, and 39 levels by 0.12 (root mean squares; both about 9% of that gap). Those of charged added O, of two holes and of two trapped electrons moved by up to 0.5. At the same structures, 16 r²SCAN levels differed in VASP by 0.04 eV, and 47 formation energies by 0.08 (root mean squares; 3 and 6% of that gap).", "lab_check": "No energy or level of this defect in an amorphous film was compared with a measurement, so those and their trends with composition are unchecked. In crystals, the enthalpies of making ZnCl₂, GaCl₃ and InCl₃ from their metals' oxides and Cl₂, with O₂ given off, were compared with measured ones, at 298 K and with r²SCAN's harmonic modes. HSE06's were 0.06 eV off for each Cl (a root mean square; 25% of these small enthalpies), within our bar of 0.2 eV, r²SCAN's 28%, DD-PBE0's 24% and HISS's 9%. HSE06's changes between metals were off by 12% of the measured changes, within our bar of 50%. None has dispersion, which would lower these open crystals, so errors may cancel there. HSE06's gap of amorphous InGaZnO₄ is 21% under measured ones, and DD-PBE0's and HISS's are 8 to 9% over.", "cell": {"atoms": "In12 Ga48 Zn12 O102", "side_Å": 12.87, "film's_density_g/cm³": 5.53}, "site": "cell 4, site 108, an O that was chosen at random, apart from its cell's others", "cell's_gap_eV": {"r²SCAN": 1.89, "HSE06": 3.02, "DD-PBE0": 4.16, "HISS": 3.99, "HSE06, relaxed": 3.07}, "calculated_static_permittivity_in_the_correction": 11.9, "charges": [{"charge": "−1", "starting_structures": "54", "it_is": "a chloride ion", "its_anions": [{"atom": "Cl", "its_metals_(and_how_many_O_each_has)": "Ga at 2.37 Å (4 O), Ga at 2.40 Å (4 O), In at 2.93 Å (5 O)", "Bader_charge_e": -0.66}], "from_the_chosen_site_Å": 3.46, "film's_change": {"furthest_move": "O by 2.86 Å", "move_over_0.5_Å": "5 O, 3 Ga and 1 Zn", "bonds_broken": "4 Ga–O and 1 Zn–O", "bonds_made": "2 Ga–O and 2 Zn–O"}, "atoms_within_3.5_Å_xyz": "Cl 0.00 0.00 0.00; Ga 1.74 -0.29 1.58; Ga -0.41 2.21 -0.82; O -2.18 1.59 -1.05; In 0.99 -0.21 -2.75; O 2.00 -1.98 0.84; O 0.66 1.81 -2.27; O 0.54 0.18 2.93; O -2.96 -0.83 -0.06; O -0.97 -2.88 0.62; O 2.75 1.20 1.06; O 1.05 -2.25 -2.02; O 0.65 3.16 0.51; Ga 0.82 -3.16 -0.16; Ga -2.33 -1.91 1.28; Ga -1.18 0.83 3.00; O -2.36 1.70 1.76", "its_own_atoms'_wavenumbers_cm⁻¹": [290, 212, 161], "formation_energy_eV": {"r²SCAN": -0.26, "HSE06": -0.15, "DD-PBE0": -0.69, "HISS": -0.67, "HSE06, relaxed": -0.18}, "of_which_the_images'_correction_in_r²SCAN_eV": 0.13, "to_add_for_a_free_energy_eV": {"against": "1 bar of Cl₂"}}], "repeats": [{"method": "r²SCAN in VASP 6.6.1, with its usual PAW potentials (In_d, Ga_d, Zn, O and Cl), at 600 eV and at the same k-point and structures. Where a filled level lies within 0.5 eV of the conduction edge, the lower of a singlet and a triplet is taken. A charged cell's PBEsol start warns of BRMIX, as it begins from neutral atoms. The gases, the alignment, the gap and the edge are VASP's own, the last two from a run at Γ alone.", "cell's_gap_eV": 1.85, "formation_energy_by_charge_eV": {"−1": -0.18}}], "notes": ["At charge −1, the film doesn't go back once the defect is undone, but in r²SCAN stays 0.45 eV over where it began."], "note_on_the_runs": "A run of rough relaxations has up to four, with the time of all and the steps of the longest.", "run_times": ["rough r²SCAN relaxations of a search, in our DFT code, 17 runs (174 to 175 atoms): 97 to 2,348 s each on 4 vCPUs (AMD EPYC, Intel Xeon).", "relaxations with a learned potential, and not DFT (175 atoms): 6 s on one shared H100.", "r²SCAN relaxation and single point, in our DFT code, 2 runs (174 to 175 atoms): 160 to 234 s each on 8 vCPUs (AMD EPYC).", "single points in HSE06, DD-PBE0, HISS, with the search for lower states, in our DFT code (175 atoms): 51 s on one H100.", "HSE06 relaxation and single point, in our DFT code (175 atoms): 23 s on one H100.", "r²SCAN force constants by finite differences, in our DFT code, 2 runs (174 to 175 atoms): 207 to 210 s each on 8 vCPUs (AMD EPYC).", "the molecule Cl₂ in each method, with its modes, in our DFT code (2 atoms): 507 s on 8 vCPUs (Intel Xeon).", "rough r²SCAN relaxations of a search, in our DFT code (174 atoms): 8 s on one H200.", "r²SCAN relaxation and single point, in our DFT code (174 atoms): 13 s on one H200.", "single points in HSE06, DD-PBE0, HISS, with the search for lower states, in our DFT code (174 atoms): 36 s on one H200.", "HSE06 relaxation and single point, in our DFT code (174 atoms): 19 s on one H200.", "single points in r²SCAN, HSE06, DD-PBE0, HISS, with the search for lower states, in our DFT code (174 atoms): 114 s on one H200.", "single points in HSE06, with the search for lower states, in our DFT code (174 atoms): 37 s on one H200."]}